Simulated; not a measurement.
{"material": "amorphous SiO₂/largely crystalline HfO₂ with an oxide layer of Ca", "family": "dipole layers between amorphous silica and largely crystalline hafnia", "design": {"dopant": "Ca", "codopant": null, "share": 50}, "added_cations_1e14_per_cm2": {"Ca": 7.26}, "method": "Learned potentials made this structure. NEP89 quenched the two films, and PET-MAD relaxed them, and then, with every mass set to 25 u, melted the middle of the stack at 5000 K, held it at 3200 K for 4.5 ps, cooled it to 1400 K in 9 ps and then to 100 K, and relaxed it. r²SCAN at 500 eV (PAW, Γ point, dipole correction) then relaxed it for up to 12 steps, towards 0.12 eV/Å. Atoms tagged 0 stayed where the potentials put them, and those tagged 2 moved as one body. The undoped stacks' and crystalline oxides' values were calculated beforehand in the DFT code, with the same PAW files. A threshold shift is the vacuum step of a blank, which is the same stack with a layer of HfO₂, less this stack's.", "check_against_measurements": "This method missed its check: for six elements, differences between mean shifts were 0.32 V off, where 0.25 was allowed and predicting no change gives 0.44. That supports a large change's direction, and not its size. The other quantities are unchecked. No measured shift was compared for Ca.", "limits": "There is no silicon channel, gate metal or fixed charge, and the layer was put at the interface by hand. The potentials have no explicit long-range electrostatics. PET-MAD's energies favour large dipoles more than r²SCAN's do, so it probably exaggerates differences between layers. The slab's free faces can set its gap. The melt's height is fixed by an assumed volume for each oxide, which the added thickness mostly repeats.", "note": "This is one small glass. Its step scatters from glass to glass by 0.6 to 1.2 V, depending on the layer, so only the mean of many is a prediction. A state's shares are as the DFT code divides it among the atoms, and another division would give other shares.", "zero_of_the_shifts": "The blank only adds HfO₂ to HfO₂, which should shift nothing, yet its vacuum step lies 0.26 ± 0.05 V from that of the stack with no layer, for an unknown cause. So the zero of these shifts is unsure by about that much, and those from the blank were mostly more negative than the measured ones.", "threshold_shift_of_all_cells_V": {"mean": -0.842, "standard_error": 0.079, "cells": 128, "mean_from_the_stack_with_no_layer": -0.578}, "r2SCAN": {"vacuum_step_hafnia_less_silica_eV": -0.48, "slab_gap_eV": 4.151, "highest_filled_state_shares": {"Si": 0.0, "O": 0.96, "Hf": 0.04, "Ca": 0.0}, "lowest_empty_state_shares": {"Si": 0.01, "O": 0.48, "Hf": 0.44, "Ca": 0.07}, "threshold_shift_V": -0.916, "largest_force_left_eV_per_angstrom": 0.079, "dopants": {"Ca": {"effective_coordination_number": 5.54, "oxygen_bond_angstrom": 2.386, "share_of_its_oxygens_on_Si": 0.48, "share_of_its_oxygens_on_Hf": 0.73}}, "Si_O_Si_bridges": 40, "oxygens_on_one_Si": 16, "O_O_bonds": 0}, "structure_from_the_learned_potentials": {"cell_angstrom": [10.5, 10.5, 28.0], "elements": "Si O O Si O O O O O O O O O O Si O O O O Si O Si O Si O O O Si O O Si O Si Si O O O O O Si O O Si Si Si Si Si O O O O O O Si Si O O O Si Si Si Si O O O O O O Si Si O O O O Hf O O Hf Hf O O Hf O O O O O Hf Hf O O Hf Hf O O Hf O O O O O Hf O O O Hf Hf Hf O O Hf O O O Hf O O O O O O O O Hf O Hf Hf Hf Hf O O O O O O O O Hf Hf Hf Hf O O O Ca Ca O O Ca O Ca O Ca Ca Ca Ca O O O O", "tags": "1001111100110100100000001010110110011001000101000001100100111100111110012212212222211111122211212111212122211212122211221122112121112212122211111111111111111111", "positions_angstrom": [[5.282, 4.964, 9.579], [6.033, 1.217, 6.07], [3.886, 8.082, 8.385], [3.938, 5.966, 11.744], [10.332, 9.253, 11.926], [4.572, 9.111, 14.764], [0.13, 0.666, 8.931], [6.683, 4.278, 9.968], [4.447, 2.524, 7.796], [1.002, 2.716, 5.033], [5.027, 6.25, 10.553], [7.481, 2.163, 11.253], [8.086, 0.843, 7.755], [1.4, 7.734, 9.518], [3.244, 1.565, 8.326], [6.092, 9.52, 7.602], [2.466, 5.953, 11.026], [9.304, 9.105, 7.804], [6.905, 5.936, 5.798], [1.547, 9.244, 5.636], [5.449, 5.414, 8.049], [9.769, 4.477, 8.265], [0.288, 3.91, 7.165], [2.596, 6.413, 5.76], [5.968, 0.223, 12.564], [10.462, 9.365, 5.357], [8.638, 10.31, 10.22], [6.982, 0.121, 6.772], [3.276, 10.249, 11.989], [4.02, 3.968, 9.868], [2.14, 1.703, 5.648], [0.024, 6.427, 11.623], [3.748, 7.819, 14.299], [4.805, 9.402, 8.573], [7.857, 9.764, 5.703], [9.004, 3.367, 9.199], [0.564, 6.428, 19.301], [8.753, 5.523, 7.575], [1.642, 5.239, 5.161], [3.734, 3.204, 11.316], [5.622, 3.816, 5.897], [9.032, 7.354, 5.741], [8.516, 5.862, 6.011], [7.158, 1.361, 12.637], [4.952, 2.414, 6.245], [9.459, 0.084, 11.612], [9.152, 8.893, 6.169], [4.192, 6.049, 5.74], [2.104, 0.169, 5.096], [2.278, 7.878, 5.054], [9.487, 4.816, 5.15], [2.66, 1.684, 9.78], [8.448, 0.372, 12.851], [5.515, 5.344, 6.412], [2.284, 7.912, 8.137], [5.149, 9.844, 10.139], [2.138, 6.531, 7.314], [2.01, 1.713, 7.284], [9.206, 0.019, 8.677], [9.693, 6.313, 18.438], [1.011, 6.318, 10.396], [7.967, 3.543, 10.546], [3.814, 0.082, 8.164], [1.738, 9.137, 7.24], [0.372, 5.177, 9.34], [8.842, 4.328, 11.599], [4.099, 7.09, 12.887], [4.708, 1.918, 11.383], [4.693, 0.25, 11.488], [0.465, 4.179, 5.575], [3.65, 2.209, 5.298], [2.168, 8.24, 14.329], [7.268, 10.048, 22.901], [2.02, 3.037, 22.918], [6.756, 8.41, 18.648], [2.02, 10.042, 22.906], [4.464, 6.534, 22.967], [2.596, 8.567, 18.774], [5.893, 3.037, 21.427], [9.708, 3.041, 22.964], [7.268, 3.044, 22.894], [0.648, 10.042, 21.434], [9.709, 6.544, 22.958], [8.839, 4.963, 18.792], [10.396, 6.756, 14.26], [7.685, 3.358, 16.927], [6.991, 2.216, 14.009], [6.905, 3.924, 15.212], [6.923, 4.585, 18.546], [2.02, 6.544, 22.917], [4.464, 3.032, 22.962], [0.65, 3.044, 21.443], [2.507, 4.567, 18.828], [0.491, 1.268, 17.239], [10.033, 4.792, 21.149], [3.652, 3.113, 16.309], [2.056, 8.29, 20.955], [7.151, 9.041, 16.85], [6.075, 10.192, 19.307], [3.298, 0.01, 18.626], [7.304, 8.292, 20.95], [9.759, 5.206, 13.158], [10.031, 8.293, 21.143], [1.655, 8.672, 17.078], [2.059, 4.794, 20.962], [8.562, 8.292, 22.532], [3.312, 1.285, 22.54], [4.965, 1.256, 18.653], [10.066, 5.969, 16.892], [7.306, 4.8, 20.945], [1.602, 1.276, 18.832], [4.463, 10.034, 22.965], [6.631, 5.756, 16.736], [9.709, 10.042, 22.958], [8.559, 1.292, 22.529], [7.303, 1.293, 20.943], [0.09, 1.284, 11.661], [6.124, 6.451, 19.184], [10.032, 1.295, 21.145], [4.776, 1.285, 21.143], [9.495, 9.042, 15.272], [4.449, 4.564, 17.908], [4.782, 4.788, 21.152], [3.312, 8.284, 22.54], [5.998, 2.913, 19.289], [4.741, 6.45, 17.249], [8.56, 4.792, 22.532], [0.264, 8.782, 13.848], [5.894, 10.038, 21.432], [0.884, 3.187, 19.281], [4.938, 1.417, 16.673], [0.861, 9.924, 19.337], [2.056, 1.297, 20.955], [4.78, 8.286, 21.149], [2.948, 6.517, 18.41], [7.27, 6.543, 22.911], [8.78, 7.677, 18.406], [0.65, 6.543, 21.44], [5.899, 6.538, 21.437], [3.315, 4.785, 22.545], [1.265, 2.044, 13.421], [4.965, 4.041, 15.252], [4.689, 8.3, 18.025], [1.964, 4.29, 16.89], [1.651, 10.122, 10.496], [1.505, 6.539, 16.01], [2.672, 2.119, 14.896], [8.061, 5.244, 14.269], [10.006, 9.635, 17.375], [0.132, 3.589, 13.941], [6.276, 10.397, 15.288], [3.253, 2.528, 18.449], [8.406, 7.114, 15.767], [2.663, 10.309, 15.575], [0.708, 2.624, 9.973], [10.113, 3.492, 17.22], [4.228, 4.459, 12.315], [2.214, 2.971, 11.875], [0.954, 0.201, 14.131], [3.816, 6.682, 15.494]]}, "structure_after_r2SCAN": {"cell_angstrom": [10.5, 10.5, 28.0], "elements": "Si O O Si O O O O O O O O O O Si O O O O Si O Si O Si O O O Si O O Si O Si Si O O O O O Si O O Si Si Si Si Si O O O O O O Si Si O O O Si Si Si Si O O O O O O Si Si O O O O Hf O O Hf Hf O O Hf O O O O O Hf Hf O O Hf Hf O O Hf O O O O O Hf O O O Hf Hf Hf O O Hf O O O Hf O O O O O O O O Hf O Hf Hf Hf Hf O O O O O O O O Hf Hf Hf Hf O O O Ca Ca O O Ca O Ca O Ca Ca Ca Ca O O O O", "tags": "1001111100110100100000001010110110011001000101000001100100111100111110012212212222211111122211212111212122211212122211221122112121112212122211111111111111111111", "positions_angstrom": [[5.319, 4.923, 9.571], [6.033, 1.217, 6.07], [3.886, 8.082, 8.385], [3.927, 5.917, 11.676], [10.313, 9.146, 11.777], [4.499, 9.007, 14.681], [0.118, 0.675, 8.912], [6.748, 4.309, 10.002], [4.447, 2.524, 7.796], [1.002, 2.716, 5.033], [5.024, 6.215, 10.507], [7.426, 2.058, 11.112], [8.086, 0.843, 7.755], [1.387, 7.719, 9.506], [3.244, 1.565, 8.326], [6.092, 9.52, 7.602], [2.445, 5.906, 10.976], [9.304, 9.105, 7.804], [6.905, 5.936, 5.798], [1.547, 9.244, 5.636], [5.449, 5.414, 8.049], [9.769, 4.477, 8.265], [0.288, 3.91, 7.165], [2.596, 6.413, 5.76], [5.947, 0.125, 12.508], [10.462, 9.365, 5.357], [8.606, 10.265, 10.164], [6.982, 0.121, 6.772], [3.218, 10.224, 11.939], [4.067, 3.913, 9.854], [2.14, 1.703, 5.648], [-0.009, 6.387, 11.606], [3.717, 7.706, 14.194], [4.805, 9.402, 8.573], [7.857, 9.764, 5.703], [8.978, 3.307, 9.086], [0.526, 6.115, 19.06], [8.753, 5.523, 7.575], [1.642, 5.239, 5.161], [3.691, 3.151, 11.29], [5.622, 3.816, 5.897], [9.032, 7.354, 5.741], [8.516, 5.862, 6.011], [7.137, 1.268, 12.515], [4.952, 2.414, 6.245], [9.448, -0.009, 11.543], [9.152, 8.893, 6.169], [4.192, 6.049, 5.74], [2.104, 0.169, 5.096], [2.278, 7.878, 5.054], [9.487, 4.816, 5.15], [2.657, 1.715, 9.777], [8.424, 0.288, 12.759], [5.515, 5.344, 6.412], [2.284, 7.912, 8.137], [5.135, 9.822, 10.131], [2.138, 6.531, 7.314], [2.01, 1.713, 7.284], [9.202, 0.016, 8.655], [9.66, 5.99, 18.193], [0.989, 6.303, 10.382], [7.998, 3.433, 10.465], [3.814, 0.082, 8.164], [1.738, 9.137, 7.24], [0.352, 5.16, 9.336], [9.05, 4.039, 11.49], [4.136, 7.074, 12.763], [4.677, 1.873, 11.406], [4.65, 0.208, 11.472], [0.465, 4.179, 5.575], [3.65, 2.209, 5.298], [2.132, 8.062, 14.18], [7.229, 9.73, 22.656], [1.981, 2.719, 22.674], [6.717, 8.12, 18.425], [1.982, 9.724, 22.662], [4.425, 6.216, 22.723], [2.54, 8.266, 18.545], [5.854, 2.72, 21.182], [9.669, 2.723, 22.72], [7.229, 2.727, 22.65], [0.609, 9.725, 21.19], [9.67, 6.226, 22.714], [8.807, 4.656, 18.57], [10.415, 6.549, 14.18], [7.647, 3.112, 16.695], [6.984, 2.153, 13.849], [6.863, 3.825, 15.046], [6.899, 4.278, 18.341], [1.981, 6.226, 22.672], [4.425, 2.714, 22.718], [0.611, 2.726, 21.199], [2.477, 4.268, 18.616], [0.543, 0.947, 16.946], [9.994, 4.474, 20.904], [3.684, 2.859, 16.136], [2.017, 7.972, 20.71], [7.148, 8.807, 16.662], [6.021, 9.886, 19.08], [3.239, -0.289, 18.29], [7.266, 7.974, 20.705], [9.785, 5.009, 13.106], [9.992, 7.976, 20.898], [1.567, 8.354, 16.88], [2.02, 4.477, 20.717], [8.524, 7.975, 22.287], [3.273, 0.967, 22.295], [4.924, 0.96, 18.445], [10.034, 5.631, 16.655], [7.267, 4.482, 20.701], [1.568, 0.981, 18.592], [4.424, 9.717, 22.72], [6.61, 5.51, 16.507], [9.67, 9.725, 22.713], [8.52, 0.974, 22.284], [7.264, 0.975, 20.698], [0.085, 1.18, 11.6], [6.093, 6.147, 18.947], [9.993, 0.978, 20.9], [4.738, 0.968, 20.898], [9.409, 8.847, 15.03], [4.443, 4.271, 17.727], [4.743, 4.471, 20.907], [3.273, 7.966, 22.296], [5.984, 2.594, 19.055], [4.71, 6.161, 17.057], [8.521, 4.474, 22.287], [0.234, 8.569, 13.671], [5.855, 9.72, 21.188], [0.839, 2.878, 19.026], [4.967, 1.192, 16.483], [0.815, 9.634, 19.097], [2.017, 0.979, 20.71], [4.741, 7.968, 20.905], [2.906, 6.226, 18.172], [7.231, 6.226, 22.666], [8.751, 7.354, 18.141], [0.612, 6.225, 21.195], [5.86, 6.221, 21.192], [3.276, 4.468, 22.3], [1.231, 1.861, 13.365], [4.916, 3.859, 15.061], [4.661, 8.0, 17.828], [1.968, 4.004, 16.676], [1.632, 10.1, 10.427], [1.503, 6.258, 15.84], [2.686, 1.87, 14.742], [8.033, 5.108, 14.04], [9.938, 9.372, 17.151], [0.093, 3.386, 13.996], [6.276, 10.204, 15.12], [3.234, 2.241, 18.283], [8.388, 6.907, 15.591], [2.568, 10.118, 15.502], [0.665, 2.627, 9.996], [10.124, 3.211, 16.877], [4.189, 4.42, 12.273], [2.169, 2.935, 11.875], [0.896, -0.0, 13.993], [3.815, 6.507, 15.311]]}, "run_times": ["melt and quench of 2 cells with the learned potential PET-MAD, 64 runs (160 atoms): 2,224 to 5,007 s each on 4 vCPUs (AMD EPYC, Intel Xeon).", "r²SCAN relaxation, 128 runs (160 atoms): 94 to 841 s each on 16 vCPUs (AMD EPYC, Intel Xeon).", "HSE06 single point, 4 runs (160 atoms): 440 to 697 s each on 16 vCPUs (AMD EPYC, Intel Xeon)."]}